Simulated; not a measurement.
{"formula": "CoNpI6", "space_group": "C2/m", "property": "relaxed structure and formation energy", "method": {"name": "r²SCAN+U+rVV10 (U = 2.3 eV on Co)", "program": "dft", "known_error": "On oxides and halides with a U in our tests, it missed measured formation enthalpies by 0.03 eV per atom and volumes by 2% on average. Its competing phases and elements may have used any of our builds."}, "notes": ["A learned potential took the relaxation's first steps, and DFT finished it. No distortion of lower symmetry was looked for, except any that an order of spins or orbitals brings, so the crystal may be unstable against one.", "The values with spin–orbit coupling rest on a further run, with no atom moved and the spins started along c. All the others leave it out. With Pa to Cm we haven't tested the coupling's effect on the formation energy against measurement, and it can differ much between functionals and between programs.", "The energies of the metals with a U, and of O₂, F₂ and Cl₂, each have a shift that is fitted to measured formation enthalpies.", "A label such as I1 counts that element's sites, in the structure's order.", "The formation energy is relative to Co's fitted energy, α-Np and solid I₂.", "Our list of phases has no other structure of this formula, so none was compared.", "A partly filled 5f shell has several states in r²SCAN, and a calculation can end in one that is up to 0.1 eV per atom above the lowest, with another gap and another ranking of the magnetic orders.", "The moments on neptunium are the spins alone, without the orbital moment, which opposes the spin and is usually as large or larger. The real moments on neptunium, and their order, may be quite different, or they may vanish.", "Neptunium has no stable isotope, so this crystal is radioactive.", "Its gap is called direct or indirect in the zone of the magnetic cell, which is twice as large as the crystal's primitive cell and folds its bands. r²SCAN puts the filled 5f levels of neptunium too high and the empty ones too low, so the real gap may be much wider than r²SCAN's, as it was by 1.5 to 2 eV in our tests of three dioxides.", "r²SCAN+U+rVV10 can choose the wrong magnetic order, or give one to a crystal that really has none."], "caution": "Some of these results are doubtful; see the notes after them.", "structure": {"cell": {"a": 7.215, "b": 12.546, "c": 6.971, "beta": 90.12}, "sites": [["Co", "2a", 0, 0, 0], ["Np", "2c", 0, 0, 0.5], ["I", "4i", 0.3233, 0, 0.7654], ["I", "8j", 0.1584, 0.1614, 0.2327]], "relaxed_in": "r²SCAN+U+rVV10 (U = 2.3 eV on Co)", "before_relaxation": {"source": "a calculated one from the Alexandria database", "space_group": "C2/m", "cell": {"a": 9.332, "b": 12.918, "c": 6.833, "beta": 110.22}, "sites": [["Co", "2a", 0, 0, 0], ["Np", "2c", 0, 0, 0.5], ["I", "4i", 0.2578, 0, 0.9042], ["I", "8j", 0.1298, 0.1524, 0.2808]]}}, "values": {"formation_energy_eV_per_atom": -0.791, "energy_above_hull_meV_per_atom": 25, "band_gap_eV": 1.16, "gap_is_direct": false, "least_direct_gap_eV": 1.19, "density_g_per_cm3": 5.57, "volume_Å3_per_atom": 39.44, "magnetic_order": "antiferromagnetic", "kind_of_order_is_decided_in_this_method": true, "net_moment_μB_per_formula_unit": 0.0, "formation_energy_with_spin_orbit_eV_per_atom": -0.778, "band_gap_with_spin_orbit_eV": 1.11, "dimensions_of_bonding": 1, "is_polar": false, "nearest_neighbours_Å": {"Co–I": 2.83, "Np–I": 2.97}, "neighbours": {"Co": "6 I (4 at 2.83 and 2 at 2.85 Å) [CoI₆ octahedron]", "Np": "6 I (2 at 2.97 and 4 at 2.98 Å) [NpI₆ octahedron, angles 85 to 95°]", "I1": "1 Co at 2.85 Å and 1 Np at 2.97 Å", "I2": "1 Co at 2.83 Å and 1 Np at 2.98 Å"}, "shortest_distances_of_other_pairs_Å": {"Co–Np": 3.49}, "lowest_mixture_of_other_formulas": [{"formula": "NpI3", "space_group": "Cmcm", "share_of_atoms": 0.5, "formation_energy_eV_per_atom": -1.425, "structure_is_from": "the Materials Project"}, {"formula": "CoI2", "space_group": "P-3m1", "share_of_atoms": 0.375, "formation_energy_eV_per_atom": -0.276, "structure_is_from": "the Materials Project"}, {"formula": "I2", "share_of_atoms": 0.125}], "energy_above_that_mixture_meV_per_atom": 25}, "notes_on_the_results": {"notes": ["The hull is built from a list of measured and predicted phases of these elements, in the same method. Most of those were relaxed by a learned potential and then loosely by DFT, which in a few left the potential's cell as it was. Where a further search of such a phase's structure and magnetic order ended lower and lowers the hull, that result counts.", "The crystal's relaxation moved far from the starting structure.", "The crystal's structure is within 0.1 Å of space group P-31m.", "Through its 6 I, Co shares faces with 2 Np. Through its 6 I, Np shares faces with 2 Co.", "The strongest bonds, judged by their lengths, form chains, and the shortest contact between those is I–I at 4.14 Å.", "Occupations of the d shells' natural orbitals, out of 1 for each spin, with U = 2.3 eV on Co: Co, majority 1.00 × 4, 0.99 and minority 0.99, 0.97, 0.20, 0.18, 0.04.", "The electrons with a U may settle in several states, and this is the lowest that a search found in this cell."]}, "run_times": {"relaxation_and_ground_state": ["The learned potential PET-OMat, first guess at the structure, which DFT may not use (8 atoms): 14 s on 4 vCPUs (Intel Xeon).", "r²SCAN+U+rVV10 single point, 17 runs (spin-polarised): from 72 s (8 atoms, 3×3×3 k-mesh, light settings) to 7.4 min (16 atoms, 12 k-points, light settings) on 4 vCPUs (Intel Xeon), summing to 49 min.", "r²SCAN+U+rVV10 single point, 10 runs (spin-polarised, light settings): from 42 s (8 atoms, 60 k-points) to 6.8 min (16 atoms, 40 k-points) on 16 vCPUs, summing to 20 min.", "r²SCAN+U+rVV10 single point (16 atoms, 64 k-points, spin-polarised): 15 min on 32 vCPUs (Intel Xeon).", "r²SCAN+U+rVV10 search for the lowest filling of the orbitals, 3 runs (spin-polarised, light settings): from 8.8 min (8 atoms, 8 k-points) to 13 min (8 atoms, 12 k-points) on 4 vCPUs (Intel Xeon), summing to 31 min.", "r²SCAN+U+rVV10 relaxation, 9 runs (spin-polarised): from 2.1 min (8 atoms, 64 k-points, 2 steps) to 40 min (16 atoms, 16 k-points, 11 steps) on 16 vCPUs, summing to 1.7 h.", "r²SCAN+U+rVV10 relaxation (16 atoms, 64 k-points, spin-polarised, 2 steps): 10 min on 32 vCPUs (Intel Xeon).", "r²SCAN+U+rVV10 single point with band energies, 4 runs (16 atoms, spin-polarised): from 3.4 min (64 k-points, bands at 15 k-points) to 6.3 min (64 k-points, bands at 62 k-points) on 16 vCPUs (Intel Xeon), summing to 20 min.", "r²SCAN+U+rVV10+SOC single point with band energies (16 atoms, 12 k-points, bands at 12 k-points): 23 min on 16 vCPUs (Intel Xeon).", "Together these used 63 vCPU-hours."]}}